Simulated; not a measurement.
{"formula": "Tl3Al7S12", "space_group": "P2_1", "property": "orbital make-up of the electronic states", "method": {"name": "r²SCAN, with Löwdin's projections of the states", "program": "our DFT code", "known_error": "In our tests on 61 crystals, our DFT code and VASP agreed within 0.05 eV on a centre and 1 point on a share nine times in ten, but another choice of orbitals often changes a share by 10 to 60% of itself, and typically moves a centre by 0.1 eV, or by 0.3 for an early metal's d and 0.7 for a metal's p."}, "notes": ["Our DFT code projects the states on free atoms' orbitals, made orthogonal by Löwdin's method, and our own script averages over energy, so counts and shares are approximate.", "A shell's centre is the mean energy of the middle 80% of its filled states, over all its element's atoms, and its marks are the means around their 10% and 90% points. Its count includes its share of the bonds, so a formally empty shell has one too.", "Energies are from the valence-band top, and states are counted down to −17 eV. A shell may have gaps between its marks, so its centre is a mean and needn't be a level. Weight in a distant band can pull a mark far out, and the centre too.", "The shares of the highest filled and the lowest empty state are means over any states that are degenerate with them. Those within 0.3 eV can differ, since a flatter band nearby can outweigh that state.", "The rest of the states lies in shells that aren't named, such as most elements' outer s, or in no orbital, as between the atoms.", "These states are calculated without spin–orbit coupling, which would split Tl 6p.", "The remaining notes are on the crystal's structure and ground state.", "The gap in r²SCAN is typically 20 to 30% too narrow, by our tests.", "With spin–orbit coupling a gap in r²SCAN is usually too narrow, so it needn't be nearer the real one than the gap without."], "caution": "The crystal's structure or ground state is in some doubt; see the notes after the results.", "values": {"filled_shells": {"Tl 6s": {"electrons_per_atom": 1.9, "centre_eV": -3.77, "lower_mark_eV": -5.3, "upper_mark_eV": -0.6}, "Tl 6p": {"electrons_per_atom": 0.8, "centre_eV": null, "lower_mark_eV": null, "upper_mark_eV": -0.8}, "Al 3p": {"electrons_per_atom": 1.6, "centre_eV": null, "lower_mark_eV": null, "upper_mark_eV": -2.0}, "S 3p": {"electrons_per_atom": 4.8, "centre_eV": -2.43, "lower_mark_eV": -5.1, "upper_mark_eV": -0.7}}, "shares_within_0.3_eV_of_the_valence_band_top_percent": {"S 3p": 79, "Tl 6s": 13, "Tl 6p": 3, "Al 3p": 2, "the rest": 3}, "shares_within_0.3_eV_of_the_conduction_band_bottom_percent": {"Tl 6p": 61, "Al 3p": 10, "S 3p": 8, "Tl 6s": 2, "the rest": 19}, "shares_of_the_highest_filled_state_percent": {"S 3p": 72, "Tl 6s": 22, "Tl 6p": 2, "Al 3p": 2, "the rest": 3}, "shares_of_the_lowest_empty_state_percent": {"Tl 6p": 61, "Al 3p": 9, "S 3p": 8, "Tl 6s": 1, "the rest": 21}}, "structure": {"cell": {"a": 9.133, "b": 12.47, "c": 9.648, "beta": 96.08}, "sites": [["Tl", "2a", 0.0377, 0, 0.0213], ["Tl", "2a", 0.1213, 0.7761, 0.2692], ["Tl", "2a", 0.3811, 0.2734, 0.6659], ["Al", "2a", 0.0197, 0.2867, 0.3001], ["Al", "2a", 0.0317, 0.033, 0.4708], ["Al", "2a", 0.2887, 0.5139, 0.3072], ["Al", "2a", 0.3047, 0.6205, 0.6791], ["Al", "2a", 0.3326, 0.9203, 0.6744], ["Al", "2a", 0.3696, 0.2617, 0.1404], ["Al", "2a", 0.4795, 0.5149, 0.0206], ["S", "2a", 0.0493, 0.4689, 0.3261], ["S", "2a", 0.0723, 0.209, 0.5067], ["S", "2a", 0.1244, 0.2412, 0.1097], ["S", "2a", 0.1385, 0.4932, 0.7068], ["S", "2a", 0.2256, 0.7763, 0.7723], ["S", "2a", 0.2469, 0.9528, 0.4535], ["S", "2a", 0.2713, 0.5796, 0.0921], ["S", "2a", 0.328, 0.0574, 0.8223], ["S", "2a", 0.3555, 0.6443, 0.4581], ["S", "2a", 0.4283, 0.3614, 0.3419], ["S", "2a", 0.4706, 0.3403, 0.9686], ["S", "2a", 0.4735, 0.0937, 0.1879]], "relaxed_in": "r²SCAN", "starting_structure": "a calculated one from the Materials Project"}, "ground_state": {"method": "r²SCAN", "program": "our DFT code", "energy_above_hull_meV_per_atom": 0, "magnetic_order": "none"}, "notes_on_the_results": {"notes": ["Part of Tl 6p lies far down, among the s bands, which pull its lower mark down to −12.1 eV, and can pull its centre too, which comes out at −3.22 eV, so neither is given as a value.", "Part of Al 3p lies far down, among the s bands, which pull its lower mark down to −12.8 eV, and can pull its centre too, which comes out at −6.33 eV, so neither is given as a value.", "The remaining notes are on the crystal's structure and ground state.", "The ground state's band edges weren't searched for again with spin–orbit coupling, so its gap with that may be too wide."]}, "run_times": {"this_property": ["Our DFT code, r²SCAN single point with density of states (44 atoms, 3×3×3 k-mesh, 180-point k-mesh for the density of states): 4.6 min on 16 vCPUs (AMD EPYC)."]}}